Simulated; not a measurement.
{"material": "amorphous Ge₁₆S₈₄", "nominal_atomic_percent": {"Ge": 16.0, "S": 84.0}, "how_its_cells_were_made": "A learned potential (a NEP) cooled 6 melts of about 100 atoms (starting temperature 1200 K) at 0.7 K/ps, under 0.3 GPa, and another, PET-MAD, annealed them. VASP, in r²SCAN+rVV10 without spin, then relaxed each glass's atoms and volume at 0 K. The melts were cooled under a load, which was chosen to bring six trial glasses near their measured densities. So fast a quench leaves more disorder than a real glass has, and the composition may really crystallise or unmix.", "cell": "Number 3 of 6. One cell's values scatter about the glass's.", "atoms_in_the_cell": {"Ge": 16, "S": 84}, "structure": {"method": "A learned potential's quench, last relaxed in r²SCAN+rVV10 by our DFT code.", "cubic_cell_side_angstrom": 14.015, "positions_angstrom": {"Ge": [[10.8, 0.51, 7.0], [13.25, 9.99, 12.78], [9.21, 3.44, 11.86], [8.69, 2.81, 8.49], [7.15, 10.51, 11.05], [8.56, 6.35, 5.57], [10.57, 4.43, 0.72], [3.35, 9.41, 6.03], [4.78, 11.31, 4.33], [10.17, 12.28, 5.13], [6.02, 5.52, 6.8], [6.53, 13.54, 3.52], [10.37, 11.31, 11.76], [7.35, 5.49, 13.95], [2.86, 1.47, 2.81], [11.11, 6.14, 3.58]], "S": [[6.19, 4.95, 8.97], [2.5, 6.53, 2.76], [3.85, 5.25, 6.24], [13.57, 5.28, 1.68], [5.93, 1.65, 3.92], [4.34, 1.86, 1.18], [1.8, 13.69, 1.99], [6.51, 0.15, 8.8], [0.04, 13.93, 3.04], [2.99, 5.0, 12.27], [10.34, 2.7, 6.99], [6.85, 1.81, 7.65], [7.44, 8.28, 10.94], [2.67, 12.53, 8.68], [6.85, 4.4, 1.84], [11.71, 13.9, 5.07], [7.45, 4.39, 5.51], [11.61, 9.94, 0.32], [9.33, 11.96, 3.07], [2.16, 7.25, 0.83], [1.29, 12.3, 10.21], [12.57, 7.27, 9.28], [3.01, 9.11, 0.82], [4.27, 8.87, 8.02], [11.97, 6.33, 5.61], [12.41, 4.22, 10.65], [0.85, 11.3, 13.65], [6.96, 7.54, 6.54], [8.99, 11.27, 10.01], [5.79, 10.29, 8.13], [12.62, 4.93, 13.93], [0.23, 8.11, 10.13], [9.42, 6.28, 0.16], [1.48, 8.16, 6.07], [5.26, 0.8, 10.34], [10.22, 13.26, 12.87], [3.19, 4.23, 7.87], [0.19, 1.08, 11.33], [12.76, 7.06, 2.36], [13.81, 11.0, 5.94], [5.72, 5.8, 2.77], [6.93, 11.38, 13.12], [2.92, 1.93, 13.63], [2.98, 11.58, 5.61], [1.75, 13.76, 11.58], [4.99, 12.35, 2.38], [12.78, 5.25, 8.9], [13.56, 1.6, 7.87], [6.48, 12.32, 5.37], [8.54, 13.78, 2.58], [0.02, 7.95, 12.17], [10.68, 4.05, 2.91], [10.02, 9.52, 13.08], [1.44, 10.34, 1.35], [10.34, 6.07, 6.89], [1.2, 2.84, 3.46], [3.75, 4.98, 2.53], [0.97, 0.65, 6.74], [9.23, 1.76, 10.42], [6.18, 0.51, 12.15], [9.08, 13.1, 6.91], [3.87, 3.14, 12.29], [10.72, 10.14, 5.53], [7.15, 4.27, 12.09], [12.12, 10.45, 7.0], [1.65, 4.95, 10.67], [2.58, 0.43, 8.02], [9.7, 2.57, 13.88], [12.28, 0.17, 8.65], [5.73, 7.49, 11.77], [13.6, 1.86, 2.6], [12.14, 13.45, 13.66], [5.41, 12.75, 12.88], [6.0, 7.3, 13.8], [13.1, 1.15, 13.09], [8.25, 5.0, 8.94], [9.15, 7.24, 3.63], [4.76, 9.1, 4.31], [0.33, 9.36, 4.85], [2.49, 5.86, 9.09], [4.06, 1.34, 4.71], [12.43, 11.01, 10.97], [10.71, 5.09, 11.43], [5.39, 11.29, 9.89]]}}, "density": {"method": "The volume that VASP's r²SCAN+rVV10 gave after the learned potential's quench.", "known_error": "It was about 4% under the measured density in 32 chalcogenide glasses and films.", "g_per_cm3": 2.33}, "thermal_conductivity": {"method": "Calculated by the harmonic theory of Allen and Feldman, in r²SCAN+rVV10 without spin, by our plane-wave PAW DFT code. That relaxed the cell's atoms again at its volume, to 0.003 eV/Å, and found its force constants by perturbation theory, at 300 eV and Γ. They were interpolated to 4×4×4 wavevectors, with the long-ranged forces of the Born charges. A mode's diffusivity sums its couplings to the others by the heat flux, and we gave that sum's delta function a Gaussian's standard deviation of 0.65 meV, which is four spacings of the lower half of the modes. The modes have Bose–Einstein statistics, and the structure is frozen at every temperature. Anharmonicity, the long free paths of sound waves, any electrons' heat and a film's interfaces are left out.", "known_error": "It usually reads low, and it failed its check on changes. For about 35 chalcogenide glasses and films at room temperature, it gave a median of about 0.75 of the measured value, and 0.6 to 1.15 for eight in ten. Most bulk selenides read about 0.7, as did Ge₂Sb₂Te₅, the best-measured film, while one laboratory's films and two Te-rich glasses mostly read high. It followed the changes among bulk Ge–Ga–Se glasses, but among like tellurides it did worse than assuming none. Other temperatures are unchecked, and many such glasses soften or crystallise below 600 K.", "cautions": ["Some of these results are doubtful; see the notes after them."], "at_300_k_w_per_m_k": 0.167, "along_x_y_and_z_at_300_k_w_per_m_k": [0.205, 0.138, 0.16], "by_temperature_w_per_m_k": {"100 K": 0.143, "150 K": 0.155, "200 K": 0.162, "250 K": 0.165, "300 K": 0.167, "400 K": 0.17, "500 K": 0.171, "600 K": 0.172}, "notes_on_the_results": {"cautions": ["In this cell, some interpolated modes away from Γ are imaginary, and are left out."]}}, "dielectric_response": {"method": "Perturbation theory in r²SCAN+rVV10 by our DFT code, on one shifted k-point, with the ions' part from the harmonic modes at Γ. One soft mode can dominate that part in a cell.", "known_error": "These weren't checked against measurements, and defect levels in a quenched cell's gap can inflate them. In 99 chalcogenide cells the electronic constant was a median 6% above that of a method in VASP, and the static one 9%.", "electronic_dielectric_constant": 4.44, "static_dielectric_constant": 5.23, "mean_born_charges_e": {"Ge": 2.37, "S": -0.45}}, "run_times": ["r²SCAN+rVV10 relaxation, perturbation theory with a field and Allen–Feldman sums in our DFT code (100 atoms): 401 s on 16 vCPUs (AMD EPYC)."]}